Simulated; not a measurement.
{"formula": "Sc7AsS5", "space_group": "Cmcm", "property": "magnetic moments under pressure", "method": {"name": "r²SCAN, from cells of slightly less and more volume with the shape and atoms relaxed, at 0 K", "program": "dft", "known_error": "In our tests of r²SCAN on three strongly magnetic metals, the net moment's fall with pressure was within 12% of the measured one in two of them, but three times too small in YFe₂, and in 29 crystals whose d ln m/d ln V was 1 or more, another meta-GGA found no magnetic order in half, and typically differed by a factor of two in the rest."}, "caution": "The crystal's structure or ground state is in some doubt; see the notes after the results.", "values": {"log_moment_slope_with_log_volume": 1.58, "hydrostatic_bulk_modulus_GPa": 101}, "structure": {"cell": {"a": 3.677, "b": 12.081, "c": 21.569}, "sites": [["Sc", "4c", 0, 0.4693, 0.25], ["Sc", "8f", 0, 0.0937, 0.6166], ["Sc", "8f", 0, 0.1853, 0.1782], ["Sc", "8f", 0, 0.3609, 0.5377], ["As", "4c", 0, 0.8072, 0.25], ["S", "4a", 0, 0, 0], ["S", "8f", 0, 0.2764, 0.0725], ["S", "8f", 0, 0.4511, 0.6436]], "relaxed_in": "r²SCAN", "starting_structure": "a calculated one from the Alexandria database"}, "ground_state": {"method": "r²SCAN", "program": "dft", "energy_above_hull_meV_per_atom": 9, "magnetic_order": "ferromagnetic", "kind_of_order_is_decided_in_this_method": false}, "notes_on_the_results": {"notes": ["With 2% less and more volume (steps of 0.02 in ln V), and the shape and atoms relaxed, in the same magnetic order, the pressure changes by +2.11 and −1.94 GPa, which is a bulk modulus of 101 GPa. Each 1% of volume changes a by 0.33%, b by 0.34% and c by 0.33%.", "The integral of the spin density's size, which is 0.06 μB per atom, changes by −2.83% when squeezed and by +3.49% when stretched, so d ln m/d ln V is 1.58. The net moment changes by −0.014 and +0.018 μB per formula unit.", "The remaining notes are on the crystal's structure and ground state.", "The magnetic order is undecided, since a rougher run with opposed spins, which are slight within the atomic spheres, ended near or below parallel spins and wasn't followed up. DFT often gives a metal weak moments that the real one lacks, so this one's may not be real."]}, "run_times": {"this_property": ["r²SCAN relaxation in a fixed cell, 6 runs (26 atoms, 216 k-points, spin-polarised): from 1.9 min (3 steps) to 3.4 min (5 steps) on 16 vCPUs (AMD EPYC), summing to 16 min."]}}